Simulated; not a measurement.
{"property": "XPS core-level shifts at a defect", "host": "α-Al₂O₃", "formula": "Al2O3", "space_group": "R-3c", "defect": "Au on a site of Al", "symbol": "Au_Al(+2)", "charge": 2, "series": ["Core-level shifts of Au in α-Al₂O₃", "Core-level shifts of the host's atoms around a guest on a site of Al in α-Al₂O₃"], "method": "Every value is calculated by DFT, and not measured, in the plane-wave PAW program VASP 6.6.1. The cell has 190 sites, on a lattice from r²SCAN in our DFT code, with one mean-value k-point, a cutoff of 410 eV and the PAW files Al_GW, Au and O. The start is the lowest state of this charge in an earlier search of many sites, shapes and spins, in r²SCAN and HSE06. Its relaxation is in the meta-GGA r²SCAN, as a closed shell. That state's bonds, charges and core levels are used to choose at most three atoms, within 5.5 Å of the defect. On that structure, r²SCAN, the screened hybrid HSE06 and the GGA PBEsol give each one's binding energy as the difference of two total energies (ΔSCF), without and with a whole core hole. Its electron leaves the cell, the valence electrons relax, and the atoms and the other core electrons are held. The hole has no spin, and there is no spin–orbit coupling. Such an energy holds a constant of the PAW file, so only its shift is given, from a reference in the same supercell. Our own code aligns each cell with the perfect one by its far atoms' core levels, and takes out the potential of a charged defect's images, as Kumagai and Oba's point charges (Phys. Rev. B 89, 195205) in the crystal's calculated static permittivity. Bader charges are from critic2, with the smooth valence density summed in the whole density's basins, so they can differ from all-electron ones. The warm-ups start from neutral atoms' density, which in a charged cell draws a harmless warning from VASP's mixer (BRMIX).", "definitions": "A positive shift is to a higher binding energy. It's that between two peaks of one sample, with one Fermi level, in the limit of few defects. A defect that moves the Fermi level also moves all the peaks together, which isn't counted. A charged defect's own potential is counted, with no screening by free carriers or by a nearby defect of the other sign. The initial-state part is from the Kohn–Sham core level in the ground state, and the screening part is the rest, which is negative where the electrons screen the hole better than at the reference. The final state is the one that an SCF with a closed shell reached, and there are no satellites, widths or intensities. Few atoms lie beside a dilute defect, so a shift doesn't show that its peak could be seen. A small v is a vacancy.", "lab_check": "This method missed its lab check, whose mark was a mean miss of 25%. On 36 shifts of a host's atom with one or two known bonds changed, r²SCAN's mean miss was 0.63 eV, or 56% of the measured shifts' mean size (59% in HSE06 and 52% in PBEsol). Of the 34 that were measured at 0.3 eV or more, it gave 33 the right sign and 1 almost no shift, but it gave the smaller shift of Si–H in silicon the wrong sign. All are lines of O, C, Si, Ge or As, so no metal's line was checked, and none was measured at a lone defect in a bulk crystal. They are of the same bond at a surface, at an interface or in a film, where its strain, screening and charge differ. Our shift was too large in 13 of the 14 where our defect was charged (mostly O–H), and too small in 15 of the 22 where it was neutral. On 6 shifts between two forms of a guest, mostly in heavily doped or implanted samples, r²SCAN's mean miss was 2.55 eV (89%), with every sign right. Most of that miss is from two shifts in SiO₂ between forms of opposite charge, which it made about 2.5 times too large.", "known_error": "In our tests in r²SCAN, a cell about twice as large moved 35 shifts at 16 charged defects by a mean 0.02 eV (1.5% of their mean size) and at most 0.08, and 12 shifts at 6 neutral ones by a mean 0.04 eV (6%) and at most 0.15, at a deep defect in silicon. A cutoff of 600 eV with harder PAW files for the light elements moved 20 shifts by a mean 0.01 eV (0.7%). Like atoms' core levels in the perfect cells differ by up to 0.04 eV, and mostly by under 0.01, so a shift of under 0.1 eV means little. Searching 47 defects again, with three times the random moves, found a state that was over 0.1 eV lower at 5 of their 154 stable charges (3%), all in oxides.", "notes": ["Au's PAW file holds its 5s and 5p shells frozen. It wasn't tested, but in our tests on gas molecules such files made W's and Pt's 4f shifts 31 and 4% larger than all-electron ΔSCF's in PySCF.", "In our tests on a few gas molecules, the frozen core of this PAW file for Al put two Al 2p shifts a mean 0.15 eV (12%) off all-electron ΔSCF's in PySCF."], "lines": [{"line": "Au 4f", "atom": "Au1", "which": "the defect's own Au", "neighbours_in_r²SCAN": "6 O at 1.98 to 2.00 Å", "Bader_charge_in_r²SCAN_e": 1.59, "against": "the line of Au_Al(-2) in the same crystal", "note": "With the hole the far atoms feel only part of the charge that they do of a hole in the perfect crystal (72% in PBEsol). So some charge may have fallen towards that hole, or another final state may lie close by, and this shift is less sure.", "shift_eV": {"r²SCAN": 7.97, "HSE06": 8.65, "PBEsol": 7.43}, "agreement_between_methods": "The three methods agree on the sign. They span 1.22 eV, or 15% of their mean size.", "parts_in_r²SCAN_eV": {"initial_state": 9.83, "screening": -1.86}, "alignment_and_images_included_in_r²SCAN_eV": 1.36, "reference_sites_in_r²SCAN": [{"neighbours": "6 O at 2.09 to 2.67 Å", "Bader_charge_e": 0.41}]}, {"line": "O 1s", "atom": "O3", "which": "the O whose bonds the defect changes most, or one of several such, which is on or near a site of its own, 2.0 Å from the nearest part of the defect", "neighbours_in_r²SCAN": "3 Al at 1.88 to 2.01 Å and 1 Au at 1.98 Å", "Bader_charge_in_r²SCAN_e": -1.29, "against": "the line of O in the perfect crystal", "note": "With the hole the far atoms feel only part of the charge that they do of a hole in the perfect crystal (69% in r²SCAN and 67% in PBEsol). So some charge may have fallen towards that hole, or another final state may lie close by, and this shift is less sure.", "shift_eV": {"r²SCAN": 1.28, "HSE06": 1.44, "PBEsol": 1.26}, "agreement_between_methods": "The three methods agree on the sign. They span 0.18 eV, or 14% of their mean size.", "parts_in_r²SCAN_eV": {"initial_state": 2.3, "screening": -1.02}, "alignment_and_images_included_in_r²SCAN_eV": 0.73, "reference_sites_in_r²SCAN": [{"neighbours": "4 Al at 1.86 to 1.97 Å", "Bader_charge_e": -1.67}]}, {"line": "Al 2p", "atom": "Al8", "which": "the Al whose bonds the defect changes most, or one of several such, which is on or near a site of its own, 2.8 Å from the nearest part of the defect", "neighbours_in_r²SCAN": "6 O at 1.80 to 2.10 Å", "Bader_charge_in_r²SCAN_e": 2.5, "against": "the line of Al in the perfect crystal", "shift_eV": {"r²SCAN": 1.22, "HSE06": 1.29, "PBEsol": 1.17}, "agreement_between_methods": "The three methods agree on the sign. They span 0.12 eV, or 10% of their mean size.", "parts_in_r²SCAN_eV": {"initial_state": 1.28, "screening": -0.06}, "alignment_and_images_included_in_r²SCAN_eV": 0.72, "reference_sites_in_r²SCAN": [{"neighbours": "6 O at 1.86 to 1.97 Å", "Bader_charge_e": 2.51}]}], "structure_in_r²SCAN": {"shape": "One Au lies on a 6-fold site of Al, with 6 O at 1.98 to 2.00 Å.", "largest_force_eV_per_Å": 0.02, "nearest_and_most_shifted_atoms": {"columns": "atom, x, y and z (Å from the defect's middle), Bader charge (e), and initial-state shift (eV; Al 2p, Au 4f and O 1s) from its own site in the perfect crystal, or for one of the defect's own atoms from its reference", "rows": ["Au1 0.000 0.000 0.000 +1.59 +9.83", "O2 -0.958 -1.470 0.923 -1.29 +2.30", "O3 -0.795 1.565 0.923 -1.29 +2.30", "O4 1.752 -0.094 0.923 -1.29 +2.30", "O5 0.713 1.336 -1.308 -1.29 +2.61", "O6 -1.514 -0.050 -1.308 -1.29 +2.61", "O7 0.800 -1.286 -1.308 -1.29 +2.61", "Al8 0.000 0.001 -2.766 +2.50 +1.28", "Al9 -0.014 2.863 -0.400 +2.51 +0.89", "Al10 2.486 -1.420 -0.400 +2.51 +0.89", "Al11 -2.473 -1.442 -0.400 +2.51 +0.89", "O12 1.439 2.745 0.905 -1.67 +0.79", "O13 1.657 -2.619 0.905 -1.67 +0.79", "O14 -3.097 -0.125 0.905 -1.67 +0.79", "Al15 2.412 1.434 1.796 +2.51 +0.69", "Al16 0.034 -2.806 1.796 +2.51 +0.69"]}, "references": {"Au_Al(-2)": "One Au lies 0.68 Å from a 6-fold site of Al, with 6 O at 2.09 to 2.67 Å."}, "primitive_cell_Å": ["-4.7596 0.0000 0.0000", "2.3798 -4.1219 0.0000", "-2.3798 1.3740 4.3321"], "supercell_matrix": [[-2, -3, -1], [0, 2, -1], [3, 0, -1]], "nearest_image_Å": 12.7}, "run_times": ["r²SCAN relaxation in VASP, with core levels and a triplet's single point, 2 runs (190 atoms): 481 to 868 s each on 16 vCPUs (Intel Xeon).", "r²SCAN relaxation of the perfect cell in VASP, with core levels and Bader charges (190 atoms): 284 s on 16 vCPUs (AMD EPYC).", "r²SCAN single point in VASP, and its Bader charges in critic2, 3 runs (190 atoms): 199 to 272 s each on 16 vCPUs (AMD EPYC, Intel Xeon).", "r²SCAN single points without a core hole and with each, in VASP, from a semilocal warm-up, 4 runs (190 atoms): 305 to 934 s each on 16 vCPUs (AMD EPYC).", "HSE06 single point without a core hole, in VASP, from a semilocal warm-up, 3 runs (190 atoms): 975 to 1,127 s each on 16 vCPUs (AMD EPYC, Intel Xeon).", "HSE06 single point with a core hole, in VASP, from a semilocal warm-up, 6 runs (190 atoms): 1,004 to 1,144 s each on 16 vCPUs (AMD EPYC, Intel Xeon).", "PBEsol single points without a core hole and with each, in VASP, from a semilocal warm-up, 4 runs (190 atoms): 177 to 642 s each on 16 vCPUs (AMD EPYC, Intel Xeon).", "PBEsol single point without a core hole, in VASP, from a semilocal warm-up (190 atoms): 63 s on 16 vCPUs (Intel Xeon)."]}